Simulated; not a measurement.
{"formula": "Y2SnF8", "space_group": "C2/m", "property": "electric field gradients and quadrupole couplings", "method": {"name": "r²SCAN", "program": "dft", "known_error": "In our tests on 74 crystals, 83 quadrupole couplings of various elements lay typically 10% from the measured ones, and within 25% four times in five, though small ones can be far off."}, "notes": ["The gradients are for atoms at rest. Vzz is the tensor's principal value of largest size. A site's number counts its element's sites in the structure's order.", "Spin–orbit coupling is left out, which can move the gradients at and beside Sn. In our tests it moved some heavy elements' by next to nothing, and Bi's in Bi₂Se₃ by over half.", "The remaining notes are on the crystal's structure and ground state.", "The gap of a halide in r²SCAN is typically 25 to 35% too narrow, by our tests."], "caution": "Some of these results are doubtful; see the notes after them.", "structure": {"cell": {"a": 14.723, "b": 3.677, "c": 5.62, "beta": 109.8}, "sites": [["Y", "4i", 0.3193, 0, 0.3124], ["Sn", "2a", 0, 0, 0], ["F", "4i", 0.1026, 0, 0.4666], ["F", "4i", 0.1841, 0, 0.9604], ["F", "4i", 0.2867, 0, 0.6729], ["F", "4i", 0.4538, 0, 0.2114]], "relaxed_in": "r²SCAN", "starting_structure": "a calculated one from the Alexandria database"}, "values": {"sites": {"Y": {"Vzz_1e21_V_per_m2": 2.89, "asymmetry": 0.39}, "Sn": {"Vzz_1e21_V_per_m2": 7.81, "asymmetry": 0.16}, "F1": {"Vzz_1e21_V_per_m2": -5.12, "asymmetry": 0.03, "Vzz_axis": "at 80° to its shortest bond (to Y)"}, "F2": {"Vzz_1e21_V_per_m2": 1.69, "asymmetry": 0.9, "Vzz_axis": "at 19° to its shortest bond (to Y)"}, "F3": {"Vzz_1e21_V_per_m2": -2.74, "asymmetry": 0.43, "Vzz_axis": "at 62° to its shortest bond (to Y)"}, "F4": {"Vzz_1e21_V_per_m2": 3.76, "asymmetry": 0.96, "Vzz_axis": "at 17° to its shortest bond (to Y)"}}}, "ground_state": {"method": "r²SCAN", "program": "dft", "energy_above_hull_meV_per_atom": 59, "magnetic_order": "none"}, "notes_on_the_results": {"notes": ["By Löwdin's projections, F1's p orbital along the axis of Vzz holds 1.92 electrons, and the two across it 1.85 each on average; F3's p orbital along the axis of Vzz holds 1.90 electrons, and the two across it 1.86 each on average; F4's p orbital along the axis of Vzz holds 1.83 electrons, and the two across it 1.89 each on average. These counts move charge from anions to cations, so they compare only between sites with like neighbours, and to about 0.03 electron. In our tests an imbalance of under 0.2 electron followed the gradient poorly.", "Where the asymmetry is near 1, Vzz's sign and axis say little."]}, "run_times": {"this_property": ["r²SCAN single point with electric field gradients (11 atoms, 288 k-points): 15 s on 4 vCPUs (AMD EPYC).", "r²SCAN single point (11 atoms, 288 k-points): 17 s on 4 vCPUs (AMD EPYC).", "Together these used 2.1 vCPU-minutes."]}}